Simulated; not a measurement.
{"formula": "AgInTeSe", "space_group": "Cc", "property": "electric field gradients and quadrupole couplings", "method": {"name": "r²SCAN+rVV10", "program": "dft", "known_error": "In our tests on 74 crystals, 83 quadrupole couplings of various elements lay typically 10% from the measured ones, and within 25% four times in five, though small ones can be far off."}, "notes": ["The gradients are for atoms at rest. Vzz is the tensor's principal value of largest size. A coupling is the size of eQVzz/h, for the isotope's tabulated quadrupole moment Q (Stone, IAEA, INDC(NDS)-0833, 2021).", "Spin–orbit coupling is left out, which can move the gradients at and beside In and Te. In our tests it moved some heavy elements' by next to nothing, and Bi's in Bi₂Se₃ by over half.", "The remaining notes are on the crystal's structure and ground state.", "The ground state's two gaps alone don't show whether spin–orbit coupling has inverted the bands.", "r²SCAN+rVV10 puts Cu's and Ag's filled d levels too high, so such a compound's gap is typically 0.6 to 1.1 eV too narrow, and can close.", "With spin–orbit coupling a gap in r²SCAN+rVV10 is usually too narrow, unless the bands are inverted, so it needn't be nearer the real one than the gap without."], "caution": "Some of these results are doubtful; see the notes after them.", "structure": {"cell": {"a": 8.888, "b": 8.899, "c": 7.527, "beta": 125.23}, "sites": [["Ag", "4a", 0, 0.1396, 0], ["In", "4a", 0.0198, 0.383, 0.4984], ["Te", "4a", 0.135, 0.1214, 0.7482], ["Se", "4a", 0.1362, 0.3796, 0.2495]], "relaxed_in": "r²SCAN+rVV10", "starting_structure": "a calculated one from the Open Quantum Materials Database"}, "values": {"sites": {"Ag": {"Vzz_1e21_V_per_m2": 2.26, "asymmetry": 0.57}, "In": {"Vzz_1e21_V_per_m2": -0.46, "asymmetry": 0.85, "Vzz_axis": "at 32° to its shortest bond (to Se)", "isotope": "115In", "quadrupole_coupling_size_MHz": 8.59, "highest_NQR_line_MHz": 1.35}, "Te": {"Vzz_1e21_V_per_m2": -26.9, "asymmetry": 0.61}, "Se": {"Vzz_1e21_V_per_m2": -15.0, "asymmetry": 0.83}}}, "ground_state": {"method": "r²SCAN+rVV10", "program": "dft", "energy_above_hull_meV_per_atom": 7, "magnetic_order": "none"}, "notes_on_the_results": {"notes": ["By Löwdin's projections, In's p orbital along the axis of Vzz holds 0.54 electrons, and the two across it 0.55 each on average. These counts move charge from anions to cations, so they compare only between sites with like neighbours, and to about 0.03 electron. In our tests an imbalance of under 0.2 electron followed the gradient poorly.", "Where the asymmetry is near 1, Vzz's sign and axis say little."]}, "run_times": {"this_property": ["r²SCAN+rVV10 single point with electric field gradients (8 atoms, 180 k-points): 29 s on 4 vCPUs (AMD EPYC).", "r²SCAN+rVV10 single point (8 atoms, 180 k-points): 44 s on 4 vCPUs (AMD EPYC).", "Together these used 4.9 vCPU-minutes."]}}